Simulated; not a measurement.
{"formula": "EuYbI4", "space_group": "P2/m", "property": "refractive index and optical absorption", "method": {"name": "r²SCAN+rVV10 by independent particles, moved to HSE06's gap, without excitons, local fields, phonons or spin–orbit coupling", "program": "dft", "known_error": "In our test on PbTe, whose gap spin–orbit coupling nearly closes, this method falsely made it a solar cell of 28% efficiency."}, "notes": ["Spin–orbit coupling, which is left out, may change the gap and this spectrum.", "The onsets share the error of HSE06's gap. In our tests on three rock-salt chalcogenides of divalent europium, HSE06's gap was 1 to 1.5 eV narrower than the measured one, and we have no test on its other compounds.", "The remaining notes are on the crystal's structure and ground state.", "r²SCAN can make the volume of a compound of divalent Eu 5% too small. r²SCAN binds trivalent Yb too weakly, by about 0.6 eV for each Yb atom beyond its usual error, and divalent YbCl₂ by 0.4, in our tests against measurement.", "r²SCAN puts europium's and ytterbium's filled 4f states too high, so the real gap may be much wider than r²SCAN's.", "The ground state's two gaps alone don't show whether spin–orbit coupling has inverted the bands.", "With spin–orbit coupling a gap in r²SCAN+rVV10 is usually too narrow, unless the bands are inverted, so it needn't be nearer the real one than the gap without.", "r²SCAN+rVV10 can choose the wrong magnetic order, or give one to a crystal that really has none."], "caution": "Some of these results are doubtful; see the notes after them.", "values": {"refractive_index_at_long_wavelengths": 1.94, "electronic_permittivity": 3.78, "refractive_index_at_589_nm": 2.02, "refractive_index_at_589_nm_by_polarisation": {"along a": 1.93, "along b": 2.06, "along c": 2.07}, "birefringence_at_long_wavelengths": 0.088, "birefringence_at_589_nm": 0.134, "abbe_number": 12, "onset_of_direct_absorption_at_1_per_μm_eV": 2.83, "onset_above_band_gap_eV": 0.05, "onset_of_direct_absorption_at_10_per_μm_eV": 3.37, "direct_absorption_at_589_nm_per_μm": 0, "efficiency_of_an_ideal_solar_cell_0.5_μm_thick_by_direct_absorption_percent": 6.5}, "structure": {"cell": {"a": 6.988, "b": 4.508, "c": 7.852, "beta": 90.2}, "sites": [["Eu", "1a", 0, 0, 0], ["Yb", "1f", 0, 0.5, 0.5], ["I", "2m", 0.2543, 0, 0.3437], ["I", "2n", 0.2618, 0.5, 0.8225]], "relaxed_in": "r²SCAN+rVV10", "starting_structure": "a calculated one from the Open Quantum Materials Database"}, "ground_state": {"method": "r²SCAN+rVV10", "program": "dft", "energy_above_hull_meV_per_atom": 8, "magnetic_order": "ferromagnetic", "kind_of_order_is_decided_in_this_method": false}, "notes_on_the_results": {"notes": ["Spin–orbit coupling takes much of r²SCAN+rVV10's gap, so this spectrum, which lacks it, may be far from the real one.", "Every transition is moved up by 2.19 eV, which makes the least direct gap 2.81 eV, as in HSE06. The band gap in HSE06 is 2.78 eV, and without phonons nothing is absorbed between the two.", "The transition across r²SCAN+rVV10's least direct gap, at Γ, is weak: its Kane energy 2|p|²/m is 0.04 eV, as a mean over polarisations. That is summed over the 3 transitions within about 0.03 eV of the lowest. No transition at that point up to 3.0 eV higher has a mean Kane energy of 1 eV.", "Some polarisation reaches 1 per μm at 2.82 eV, and at 3.24 eV all of them do, a spread of 0.43 eV. The first polarisation lies along b and the last along a, 90° apart.", "Up to 10 eV, the mean ε₂, smoothed by 0.1 eV, has peaks of 1.6 at 3.5 eV, 0.66 at 6.0 eV and 4.7 at 7.5 eV.", "Sunlight (AM1.5G) offers 3.3 mA/cm² above the band gap of 2.78 eV, of which a film 500 nm thick on a mirror, with no reflection at its front, absorbs 2.8. With only the radiative loss of a perfect absorber with that gap, a film's efficiency would be 6.5%. That is as uncertain as the absorption near the edge.", "The shift exceeds the gap that it corrects, so the strength of the absorption near the edge is uncertain. Where that absorption is strong, the index is uncertain too, even at long wavelengths. In a magnet one shift for all transitions is crude, and those within an ion's own shell, which colour many such crystals, are missing. Local fields would lower the index and the absorption most for light polarised perpendicular to its layers. In our tests on four layered semiconductors, that index less the one within the layers was 0.2 to 0.6 too high, so a large birefringence may be half the real one, and a small one many times too small or of the wrong sign. If p, d or f levels of I form a band edge, spin–orbit coupling mixes them, which can brighten a weak or forbidden transition, though not one that parity forbids, and can shrink the spread between polarisations. r²SCAN+rVV10 misplaces the f levels of Eu and Yb, so the transitions from or to them are unreliable.", "The remaining notes are on the crystal's structure and ground state.", "The magnetic order is undecided, since the lowest states are too close to rank with confidence.", "The gap depends on the order: in r²SCAN+rVV10 and on the same k-points, another state, with opposed spins and no net moment, has a gap that is 0.05 eV wider."]}, "run_times": {"this_property": ["HSE06 single point with band energies (6 atoms, 45 k-points, bands at 8 k-points, spin-polarised): 2.6 min on 16 vCPUs (AMD EPYC).", "r²SCAN+rVV10 single point with independent-particle optics, 2 runs (6 atoms, 168 k-points, spin-polarised): 39 s (1 k-point for the optics, 29 empty bands) and 7.2 min (59 empty bands, k·p interpolation between the k-points) on 16 vCPUs (Intel Xeon).", "Together these used 2.8 vCPU-hours."]}}